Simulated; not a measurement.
{"formula": "Cs2Pu2Cl7", "space_group": "Cmmm", "property": "plasma frequency and Fermi velocity", "method": {"name": "r²SCAN+U (U = 1 eV on Pu)", "program": "The DFT code and BoltzTraP2 26.3.1", "known_error": "In our tests on 28 metals, its plasma frequencies missed the measured ones by 13% in the median and were mostly too high, most of all in the magnets Fe and FeSn, at 1.7 and 2.6 times the measured."}, "notes": ["BoltzTraP2 interpolated the bands from 252 irreducible k-points. The sums over the Fermi surface are at 300 K, without spin–orbit coupling. The plasma frequency is Drude's, unscreened. All electrons are taken to have one mean free path λ, which isn't calculated. Correlations that make electrons heavier are left out.", "In reality an actinide's 5f bands are much changed by spin–orbit coupling and by correlation, which are left out, so these figures are only a rough guide wherever those bands reach the Fermi level.", "These figures depend on the U, and this method can leave a real Mott insulator metallic.", "These are the figures of the magnetic order that is given, and can change much with that order.", "The remaining notes are on the crystal's structure and ground state.", "In our tests, r²SCAN+U put plutonium's dihalides, Pu₂Cl₅ and Pu₂Br₅ 40 to 110 meV per atom below mixtures of the metal and the trihalide. That is doubtful, since a study of the phase diagram of Pu and PuCl₃ found no lower chloride (Los Alamos report LADC-5728).", "The ground state's moments on plutonium are the spins alone, without the orbital moments that spin–orbit coupling brings. The real moments on plutonium, and their order, may be quite different, and in many such metals they vanish.", "r²SCAN+U can choose the wrong magnetic order, or give one to a crystal that really has none."], "caution": "Some of these results are doubtful; see the notes after them.", "structure": {"cell": {"a": 9.103, "b": 10.631, "c": 7.801}, "sites": [["Cs", "4g", 0.2766, 0, 0], ["Pu", "4j", 0, 0.2204, 0.5], ["Cl", "2c", 0.5, 0, 0.5], ["Cl", "4k", 0, 0, 0.2855], ["Cl", "8m", 0.25, 0.25, 0.2763]], "relaxed_in": "r²SCAN+U (U = 1 eV on Pu)", "starting_structure": "a calculated one from the Alexandria database"}, "values": {"plasma_frequency_eV": 0.29, "rms_fermi_velocity_1e5_m_per_s": 0.36, "resistivity_times_mean_free_path_1e-16_ohm_m2": 239, "lowest_plasma_frequency_eV": 0.04, "highest_plasma_frequency_eV": 0.45, "resistivity_times_mean_free_path_along_best_axis_1e-16_ohm_m2": 109, "resistivity_times_mean_free_path_along_worst_axis_1e-16_ohm_m2": null, "spin_polarisation_of_current_percent": 100}, "ground_state": {"method": "r²SCAN+U", "program": "dft", "energy_above_hull_meV_per_atom": 17, "magnetic_order": "ferromagnetic", "kind_of_order_is_decided_in_this_method": false}, "notes_on_the_results": {"notes": ["The plasma frequency is 0.45 eV along a, 0.20 along b and 0.04 along c, with a root mean square of 0.29.", "The resistivity times λ is 109 × 10⁻¹⁶ Ω m² along a, 303 along b and 10000 along c, with a harmonic mean of 239. A product of over 999 isn't given as a value, since it is only rough, and the k-mesh's noise can make it far too low.", "The mean plasma frequency is 0.29 eV for the majority spin and 0.00 eV for the minority spin, which add in squares. In these sums the two spins have 0.85 and 0.00 states per eV and atom. With one relaxation time, the current's spin polarisation is 100%, in favour of the majority spin.", "A plasma frequency under 0.2 eV may be mostly the k-mesh's noise.", "The remaining notes are on the crystal's structure and ground state.", "The magnetic order is undecided, since the lowest states are too close to rank with confidence.", "The crystal comes out as a metal with its U, which suits insulators: a U favours moments, and an order of charges or orbitals that would open a gap can be missed."]}, "run_times": {"this_property": ["r²SCAN+U single point with band energies, 5 runs (11 atoms, 288 k-points, spin-polarised): from 55 s (bands at 45 k-points) to 2.2 min (bands at 320 k-points) on 16 vCPUs (Intel Xeon), summing to 8.0 min.", "BoltzTraP2, band interpolation and Boltzmann transport, 3 runs (11 atoms, 2 bands): from 1 s (111 irreducible k-points) to 2 s (252 irreducible k-points) on 4 vCPUs (AMD EPYC), summing to 5 s.", "Together these used 2.1 vCPU-hours."]}}